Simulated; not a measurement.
{"title": "The resistivity that dilute H adds to TaSi2", "method": "Plane-wave PAW DFT in our DFT code, at 570 eV with a Fermi–Dirac smearing of 0.1 eV. In a small cell of 72 sites, r²SCAN relaxed each defect from one or more shaken starts with no symmetry, and the lowest end was searched for lower electronic and magnetic states in each functional but LAK, which is run without spin, and only where r²SCAN finds no moment. A moment that gains under 0.01 eV is dropped. That form, and up to two within 0.2 eV of it, were then relaxed with their symmetry held in a large cell of 243 sites at the crystal's own lattice, which chose between them. The resistivity is that of a lone defect in the infinite metal, to all orders in the large cell's self-consistent potential (on 3×3×3 k-points), and is averaged over its equivalent sites and orientations. One at.% is one defect for each 100 of the crystal's atoms. At the Si site, a separate search in that small cell began with the guest in holes beside the empty site, or in the place of an unlike neighbour that had moved onto it. A few of its lowest new ends were further starts, and were ranked in the large cell too. One is taken if it's lower by about 0.02 eV or more. PBEsol, RPBE and LAK take the same structure, scaled to their own volume of the crystal. It's the cold, dilute limit, with no phonons, clusters or Kondo effect, and with no spin–orbit coupling unless that is named.", "our tests": "In our r²SCAN tests on about ten symmetric defects in six good metals, a denser mesh or a smearing of 0.04 eV changed the resistivity by at most 2%, and a cell of half the size by at most 4% (or 5% for one very weak scatterer). On 28 impurities' places, about twice as many fresh starts of the same kinds found nothing lower by more than about 0.01 eV, but other kinds of start often did. The functionals' spread is no bound on the error. Every guest between the sites also had a separate search, which began with it in a host atom's place. That found a lower form for about one in twelve, all in compounds, and their records give that form or tell of it. About half of all the guests between the sites also had a wider search in VASP, which led to a form lower than ours for about 4% of them, so some of the rest probably have one too. Where H, B, C, N, O, F, P, S, Cl or Ar stands for a host atom, it was also searched from farther off that site. That found a lower form or pair at about one site in five, as their records say. Other guests had that search only in a few roomy hosts. About 600 of the searched sites also had a wider search in VASP, which led to a still lower form or pair at about 4% of them, so some of the rest probably have one too.", "lab check": "This method passed its lab check on elemental metals. The main method differed from the measured residual resistivities of 67 solutes and vacancies, in 12 elemental metals, by 30% on average, where our limit for passing is 35%. The 6 vacancies were off by a factor of 1.6 on average (5 too high), and the 12 solutes in cobalt by a factor of 1.6 on average (11 too low). The worst was a magnetic solute, too low by a factor of 4.9 in r²SCAN, but within a quarter in three other functionals. The main method differed from 6 less certain values, among them Ru's only two, by a factor of 2.3 on average. We found no measurement for Rh, Ir or a compound.", "host": {"formula": "TaSi2", "structure": "C40", "space group": "P6_222 (180)", "a, b and c in r²SCAN, Å": [4.776, 4.776, 6.56]}, "defects": [{"defect": "H between the sites", "the added resistivity in the dilute limit, in µΩ·cm per at.%, as a mean over directions": {"r²SCAN": 3.24, "PBEsol": 3.18, "RPBE": 3.28, "LAK": 3.33}, "the methods' range, as % of their mean": 5, "that resistivity along each axis, in r²SCAN": {"a": 4.06, "c": 1.59}, "that resistivity from the small cell, in r²SCAN": {"relaxed": 3.34, "relaxed, with spin–orbit coupling": 3.64}, "the relaxed defect, in r²SCAN": {"nearest atoms' distances from it, Å (and those of their sites in the perfect crystal)": ["2 Si at 1.86 (1.72)", "2 Ta at 1.90 (1.89)"], "largest move of a host atom, Å": 0.14, "swelling of the crystal at a fixed number of sites, Å³, from the stress": 2.5, "Bader charge, e": -0.62, "host atoms' median Bader charges, e": {"Ta": 0.94, "Si": -0.47}}, "search": {"starts": 7, "of which ended in this form": 4, "next lowest ends, in r²SCAN": [{"eV higher, in the small cell": 0.34, "nearest atoms": {"Si": 2, "Ta": 1}, "shortest distance, Å": 1.65}, {"eV higher, in the small cell": 0.41, "nearest atoms": {"Si": 2, "Ta": 2}, "shortest distance, Å": 1.77}]}}, {"defect": "H bound to a vacancy on the Ta site", "the added resistivity in the dilute limit, in µΩ·cm per at.%, as a mean over directions": {"r²SCAN": 65.5, "PBEsol": 64.6, "RPBE": 64.0, "LAK": 63.2}, "the methods' range, as % of their mean": 4, "that resistivity along each axis, in r²SCAN": {"a": 81.6, "c": 33.3}, "that resistivity from the small cell, in r²SCAN": {"relaxed": 65.7, "with the host's atoms left on their sites": 70.6, "relaxed, with spin–orbit coupling": 64.2}, "the relaxed defect, in r²SCAN": {"nearest atoms' distances from it, Å (and those of their sites in the perfect crystal)": ["1 Si at 1.77 (1.77)", "1 Ta at 1.87 (1.89)", "1 Si at 1.90 (1.80)"], "largest move of a host atom, Å": 0.17, "distance from the site's middle, Å": 1.69, "swelling of the crystal at a fixed number of sites, Å³, from the stress": -2.5, "Bader charge, e": -0.55, "host atoms' median Bader charges, e": {"Ta": 0.94, "Si": -0.47}}, "search": {"starts": 7, "of which ended in this form": 3, "next lowest ends, in r²SCAN": [{"eV higher, in the small cell": 0.26, "nearest atoms": {"Si": 2}, "shortest distance, Å": 1.67}, {"eV higher, in the small cell": 1.84, "nearest atoms": {"Si": 1}, "shortest distance, Å": 1.49}]}}, {"defect": "H bound to a vacancy on the Si site", "the added resistivity in the dilute limit, in µΩ·cm per at.%, as a mean over directions": {"r²SCAN": 36.0, "PBEsol": 34.6, "RPBE": 34.1, "LAK": 35.2}, "the methods' range, as % of their mean": 5, "that resistivity along each axis, in r²SCAN": {"a": 42.9, "c": 22.2}, "that resistivity from the small cell, in r²SCAN": {"relaxed": 37.3, "with the host's atoms left on their sites": 42.2, "relaxed, with spin–orbit coupling": 37.1}, "the relaxed defect, in r²SCAN": {"nearest atoms' distances from it, Å (and those of their sites in the perfect crystal)": ["1 Si at 1.69 (1.71)", "1 Ta at 1.89 (1.88)"], "largest move of a host atom, Å": 0.12, "distance from the site's middle, Å": 1.04, "swelling of the crystal at a fixed number of sites, Å³, from the stress": -0.6, "Bader charge, e": -0.57, "host atoms' median Bader charges, e": {"Ta": 0.94, "Si": -0.47}}, "search": {"starts": 12, "of which ended in this form": 3, "next lowest ends, in r²SCAN": [{"eV higher, in the large cell": 0.0, "nearest atoms": {"Ta": 2, "Si": 1}, "shortest distance, Å": 1.93}, {"eV higher, in the large cell": 0.02, "nearest atoms": {"Si": 1, "Ta": 1}, "shortest distance, Å": 1.72}, {"eV higher, in the large cell": 0.03, "nearest atoms": {"Ta": 2, "Si": 1}, "shortest distance, Å": 1.94}]}, "doubts": ["Some of these results are doubtful; see the notes after them."], "notes_on_the_results": {"doubts": ["Another form lies within 0.04 eV, and may be the real one."]}}], "where it sits": {"about": "Each place's energy over the lowest one's, in eV, with any host atom that it replaces returned to the crystal. Vibrations are left out, and this doesn't say how much dissolves. The energies depend on the host's chemical potentials, and are given at the two outer bounds, where one of its own point defects costs nothing. A compound that forms a second phase first can stop an eV or more short of either. A functional is left out if those defects lack it, or if in it they would form by themselves. A place that is lowest at both bounds is lowest at any composition, and otherwise these don't settle it. From the small cell to the large one, the difference between the host's two chemical potentials moves in r²SCAN by about 0.3 eV at the bound that is rich in Si, so these energies may not have converged.", "at the bound that is rich in Ta": {"between the sites": {"r²SCAN": 0.13, "PBEsol": 0.0, "RPBE": 0.19}, "bound to a vacancy on the Ta site": {"r²SCAN": 3.73, "PBEsol": 3.63, "RPBE": 3.42}, "bound to a vacancy on the Si site": {"r²SCAN": 0.0, "PBEsol": 0.06, "RPBE": 0.0}}, "at the bound that is rich in Si": {"between the sites": {"r²SCAN": 0.56, "PBEsol": 0.52, "RPBE": 0.52}, "bound to a vacancy on the Ta site": {"r²SCAN": 0.0, "PBEsol": 0.0, "RPBE": 0.0}, "bound to a vacancy on the Si site": {"r²SCAN": 2.5, "PBEsol": 2.65, "RPBE": 2.21}}, "halfway between those": {"between the sites": {"r²SCAN": 0.0, "PBEsol": 0.0, "RPBE": 0.0}, "bound to a vacancy on the Ta site": {"r²SCAN": 1.52, "PBEsol": 1.56, "RPBE": 1.35}, "bound to a vacancy on the Si site": {"r²SCAN": 0.91, "PBEsol": 1.1, "RPBE": 0.75}}}, "series": ["The resistivity of H between the sites in conductors for wiring", "The resistivity of foreign atoms between the sites of TaSi2", "The resistivity of H in place of an atom in conductors for wiring", "The resistivity of foreign atoms on the Ta site of TaSi2", "The resistivity of foreign atoms on the Si site of TaSi2"], "structures, in r²SCAN": {"crystal": {"primitive vectors, Å": [[4.7755, 0.0, 0.0], [-2.3878, 4.1357, 0.0], [0.0, 0.0, 6.5604]], "atoms, Å": ["Ta -1.1939 2.0679 1.0934", "Ta 1.1939 2.0679 5.467", "Ta 2.3878 0 3.2802", "Si 2.3878 2.8239 3.2802", "Si -1.2517 3.4798 5.467", "Si 1.2517 3.4798 1.0934", "Si 0 1.3119 3.2802", "Si 3.6394 0.6559 5.467", "Si 1.1361 0.6559 1.0934"], "supercell, in primitive vectors": [[3, 0, 0], [0, 3, 0], [0, 0, 3]]}, "H between the sites": {"place in the crystal, Å": [-0.244, 2.617, 4.374], "nearest atoms, from there": ["H 0 0 0", "Si -1.112 0.944 1.151", "Si 0.261 -1.435 -1.151", "Ta 1.451 -0.567 1.086", "Ta 0.235 1.54 -1.086", "Si -2.176 0.216 -1.116", "Si -0.902 -1.993 1.116", "Si 2.646 0.219 -1.1", "Si 1.513 2.182 1.1", "Ta -0.947 -0.551 -3.276", "Ta -0.951 -0.545 3.276", "Ta -3.335 -0.543 1.091", "Ta -2.138 -2.617 -1.091", "Si 1.492 0.862 -3.278", "Si 1.493 0.861 3.278", "Si -2.155 2.842 -1.096", "Si 1.384 -3.287 1.096", "Ta 2.629 -2.619 -1.095", "Ta -0.954 3.586 1.095", "Si 3.776 0.863 1.096", "Si 2.635 2.839 -1.096", "Si 1.378 -1.963 3.283", "Si -1.011 2.175 -3.283", "Si 1.406 -1.969 -3.31", "Si -1.002 2.202 3.31", "Si -3.319 2.199 1.091", "Si 0.245 -3.973 -1.091"]}, "H bound to a vacancy on the Ta site": {"place in the crystal, Å": [-1.194, 2.068, 1.093], "nearest atoms, from there": ["H -1.112 -0.768 -1.019", "Si -1.106 0.638 2.093", "Si 1.101 -0.637 2.103", "Si 0.02 1.315 -2.133", "Si 0.101 -1.334 -2.179", "Si -0.072 2.634 0.019", "Si 2.248 -1.377 -0.016", "Si -2.26 1.404 -0.005", "Si 0.092 -2.681 0.04", "Si 2.421 1.398 0.001", "Si -2.53 -1.442 0.05", "Ta -2.378 -0.029 -2.181", "Ta 2.393 0.004 -2.216", "Ta -1.21 -2.076 2.209", "Ta 1.204 2.077 2.213", "Si -2.334 2.714 -2.193", "Si -1.186 3.381 2.194", "Si 1.19 -3.388 2.198", "Si 2.365 -2.732 -2.191", "Si 3.57 0.758 2.18", "Si 2.446 2.716 -2.182", "Si -3.591 -0.743 2.205", "Si -2.472 -2.748 -2.202", "Si 0.069 -1.401 4.362", "Si -1.178 0.767 -4.361", "Si -0.074 1.402 4.363", "Si 1.203 -0.748 -4.398"]}, "H bound to a vacancy on the Si site": {"place in the crystal, Å": [2.388, 2.824, 3.28], "nearest atoms, from there": ["H 0.125 -0.083 1.028", "Si -1.087 0.62 -2.1", "Si 1.14 0.65 2.158", "Si -0.001 2.546 -0.014", "Ta -1.186 -0.75 2.208", "Ta 1.216 -0.751 -2.226", "Si -2.287 -1.442 -0.017", "Si 2.287 -1.448 0.004", "Ta -2.43 1.326 -0.005", "Ta 2.441 1.334 -0.003", "Ta 0.002 -2.901 0", "Si 1.115 1.932 -2.15", "Si -1.153 1.957 2.168", "Si -1.204 -2.114 -2.161", "Si 1.229 -2.173 2.181", "Ta 1.195 3.369 2.18", "Ta -1.194 3.389 -2.188", "Ta 3.568 -0.753 2.183", "Ta -3.582 -0.758 -2.19", "Si -3.64 0.652 2.192", "Si 1.263 -3.479 -2.192", "Si -1.258 -3.482 2.19", "Si 3.647 0.656 -2.194", "Si -1.129 0.666 4.374", "Si 1.129 0.66 -4.376", "Ta 1.195 -0.753 4.369", "Ta -1.199 -0.753 -4.379"]}}, "run_times": ["r²SCAN relaxation of the perfect crystal in our DFT code (9 atoms): 12 s on 8 vCPUs (AMD EPYC).", "r²SCAN relaxations from several starts, without symmetry, in our DFT code, 4 runs (72 to 73 atoms): 439 to 2,985 s each on 16 vCPUs (AMD EPYC, Intel Xeon).", "r²SCAN search for lower electronic states in our DFT code, 3 runs (72 to 73 atoms): 785 to 1,063 s each on 16 vCPUs (AMD EPYC 9755, Intel Xeon).", "PBEsol stresses of the perfect crystal, for its volume, in our DFT code (9 atoms): 28 s on 8 vCPUs (AMD EPYC).", "PBEsol search for lower electronic states in our DFT code, 3 runs (72 to 73 atoms): 211 to 1,015 s each on 16 vCPUs (AMD EPYC, AMD EPYC 9755, Intel Xeon).", "RPBE stresses of the perfect crystal, for its volume, in our DFT code (9 atoms): 27 s on 8 vCPUs (AMD EPYC).", "RPBE search for lower electronic states in our DFT code, 3 runs (72 to 73 atoms): 232 to 912 s each on 16 vCPUs (AMD EPYC 9R45, Intel Xeon, Intel Xeon 6975P-C).", "r²SCAN relaxation in our DFT code, in which at least one calculation stopped for want of memory, 6 runs: 371 to 647 s each on 16 vCPUs (AMD EPYC 9755, Intel Xeon, Intel Xeon 6975P-C).", "r²SCAN relaxation in our DFT code, 6 runs (243 to 244 atoms): 23 to 54 s each on one H100.", "r²SCAN residual resistivity in our DFT code, 6 runs (72 to 244 atoms): 126 to 1,077 s each on 16 vCPUs (AMD EPYC, Intel Xeon, Intel Xeon 6975P-C).", "PBEsol residual resistivity in our DFT code (244 atoms): 1,172 s on 16 vCPUs (AMD EPYC 9755).", "RPBE residual resistivity in our DFT code (244 atoms): 1,201 s on 16 vCPUs (AMD EPYC 9755).", "LAK stresses of the perfect crystal, for its volume, in our DFT code (9 atoms): 35 s on 8 vCPUs (AMD EPYC).", "LAK residual resistivity in our DFT code, in which at least one calculation stopped for want of memory, 3 runs: 172 to 728 s each on 16 vCPUs (Intel Xeon, Intel Xeon 6975P-C).", "LAK residual resistivity in our DFT code, 3 runs (243 to 244 atoms): 36 to 43 s each on one H100.", "r²SCAN+SOC residual resistivity in our DFT code, in which at least one calculation stopped for want of memory, 3 runs: 76 to 148 s each on 16 vCPUs (AMD EPYC, Intel Xeon, Intel Xeon 6975P-C).", "r²SCAN+SOC residual resistivity in our DFT code, 3 runs (72 to 73 atoms): 41 to 59 s each on one H100.", "r²SCAN single point on the perfect supercell in our DFT code, 2 runs (72 to 243 atoms): 21 to 67 s each on 16 vCPUs (AMD EPYC).", "PBEsol single point on the perfect supercell in our DFT code (243 atoms): 89 s on 16 vCPUs (AMD EPYC).", "RPBE single point on the perfect supercell in our DFT code (243 atoms): 66 s on 16 vCPUs (AMD EPYC).", "r²SCAN stresses of the perfect crystal, for its volume, in our DFT code (9 atoms): 31 s on 8 vCPUs (AMD EPYC).", "r²SCAN residual resistivity in our DFT code, in which at least one calculation stopped for want of memory, 2 runs: 843 to 1,150 s each on 16 vCPUs (Intel Xeon 6975P-C).", "r²SCAN residual resistivity in our DFT code, 2 runs (243 atoms): 40 s each on one H100.", "PBEsol residual resistivity in our DFT code, in which at least one calculation stopped for want of memory, 2 runs: 709 to 711 s each on 16 vCPUs (Intel Xeon, Intel Xeon 6975P-C).", "PBEsol residual resistivity in our DFT code, 2 runs (243 atoms): 36 to 37 s each on one H100.", "RPBE residual resistivity in our DFT code, in which at least one calculation stopped for want of memory, 2 runs: 418 to 426 s each on 16 vCPUs (Intel Xeon 6975P-C).", "RPBE residual resistivity in our DFT code, 2 runs (243 atoms): 35 to 36 s each on one H100."]}